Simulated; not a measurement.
{"formula": "V25O32", "space_group": "P1", "property": "band gap", "method": {"name": "HSE06, without phonons or spin–orbit coupling", "program": "dft", "known_error": "In our tests on seven magnetic oxides of Ti or V, HSE06's gap was 0.9 to 2.2 eV wider than the measured one."}, "notes": ["Whether the gap is direct is judged in the zone of the magnetic cell, which is twice as large as the crystal's primitive cell and folds its bands.", "HSE06 can hold up moments and open a false gap in a compound that is really a metal, as many with one d electron or a mixed valence are.", "The remaining notes are on the crystal's structure and ground state.", "r²SCAN+U can choose the wrong magnetic order, or give one to a crystal that really has none.", "With a U, an order of the d orbitals can distort a crystal far more than it really does."], "structure": {"cell": {"a": 8.397, "b": 9.374, "c": 9.381, "alpha": 79.14, "beta": 63.73, "gamma": 64.07}, "sites": [["V", "1a", 0, 0, 0], ["V", "1a", 0.001, 0.1343, 0.6178], ["V", "1a", 0.1238, 0.2699, 0.9837], ["V", "1a", 0.1274, 0.497, 0.7569], ["V", "1a", 0.1281, 0.0155, 0.2366], ["V", "1a", 0.1296, 0.7562, 0.494], ["V", "1a", 0.2518, 0.2567, 0.2504], ["V", "1a", 0.2598, 0.7614, 0.7369], ["V", "1a", 0.2619, 0.6323, 0.1146], ["V", "1a", 0.3729, 0.2592, 0.4879], ["V", "1a", 0.3744, 0.9939, 0.7383], ["V", "1a", 0.4909, 0.7578, 0.2619], ["V", "1a", 0.5062, 0.2595, 0.7528], ["V", "1a", 0.5072, 0.9938, 0.9899], ["V", "1a", 0.514, 0.497, 0.4852], ["V", "1a", 0.6246, 0.256, 0.9925], ["V", "1a", 0.6283, 0.9874, 0.2632], ["V", "1a", 0.6313, 0.5183, 0.7348], ["V", "1a", 0.739, 0.7656, 0.7573], ["V", "1a", 0.7449, 0.2625, 0.2589], ["V", "1a", 0.7549, 0.5014, 0.9966], ["V", "1a", 0.7653, 0.9909, 0.499], ["V", "1a", 0.8817, 0.5146, 0.26], ["V", "1a", 0.887, 0.7601, 0.994], ["V", "1a", 0.9931, 0.5163, 0.494], ["O", "1a", 0.0013, 0.004, 0.486], ["O", "1a", 0.0115, 0.2673, 0.2262], ["O", "1a", 0.0167, 0.7386, 0.746], ["O", "1a", 0.1238, 0.9988, 0.7514], ["O", "1a", 0.1275, 0.2677, 0.49], ["O", "1a", 0.1311, 0.5027, 0.2531], ["O", "1a", 0.1307, 0.7603, 0.9847], ["O", "1a", 0.2403, 0.028, 0.9853], ["O", "1a", 0.2399, 0.5055, 0.5143], ["O", "1a", 0.256, 0.7666, 0.2474], ["O", "1a", 0.2702, 0.2504, 0.737], ["O", "1a", 0.3816, 0.7365, 0.4929], ["O", "1a", 0.3833, 0.2406, 0.9983], ["O", "1a", 0.3872, 0.0048, 0.2345], ["O", "1a", 0.3883, 0.5101, 0.7267], ["O", "1a", 0.499, 0.7505, 0.7487], ["O", "1a", 0.5115, 0.2355, 0.2443], ["O", "1a", 0.5199, 0.0155, 0.4923], ["O", "1a", 0.5198, 0.4984, 0.9775], ["O", "1a", 0.6137, 0.0086, 0.7457], ["O", "1a", 0.6174, 0.2496, 0.5047], ["O", "1a", 0.6374, 0.7528, 0.005], ["O", "1a", 0.6422, 0.5091, 0.2463], ["O", "1a", 0.7411, 0.7589, 0.238], ["O", "1a", 0.7419, 0.0028, 0.0171], ["O", "1a", 0.7419, 0.2716, 0.7538], ["O", "1a", 0.7524, 0.5016, 0.5016], ["O", "1a", 0.8651, 0.2494, 0.0142], ["O", "1a", 0.8662, 0.0179, 0.2527], ["O", "1a", 0.8703, 0.525, 0.7439], ["O", "1a", 0.8732, 0.7611, 0.5175], ["O", "1a", 0.9953, 0.5151, 0.0046]], "relaxed_in": "r²SCAN+U (U = 1 eV on V)", "starting_structure": "a calculated one from the Materials Project"}, "values": {"band_gap_eV": 1.19, "gap_type": "direct", "least_direct_gap_eV": 1.19, "sizes_of_the_largest_moments_within_atomic_spheres_μB": {"V": 2.14}}, "ground_state": {"method": "r²SCAN+U", "program": "dft", "energy_above_hull_meV_per_atom": 11, "band_gap_eV": 0.25, "magnetic_order": "antiferromagnetic"}, "notes_on_the_results": {"notes": ["The remaining notes are on the crystal's structure and ground state.", "The crystal's relaxation began in space group C2 with 57 atoms in the primitive cell, and didn't keep that symmetry."]}, "run_times": {"this_property": ["HSE06 single point with band energies (114 atoms, 4 k-points, bands at 3 k-points, spin-polarised): 3.9 min on 32 vCPUs (AMD EPYC)."]}}